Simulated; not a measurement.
{"formula": "CaPtAuSb2", "space_group": "P2_1/m", "property": "band gap", "method": {"name": "HSE06, without phonons or spin–orbit coupling, but for the values that name the coupling", "program": "dft", "known_error": "In our tests HSE06 closed several narrow gaps, of up to 0.3 eV, and an optical one of 0.75 eV. A zero can also be false where the real crystal has a lower symmetry."}, "values": {"band_gap_eV": 0.0, "band_gap_with_spin_orbit_eV": 0.0}, "structure": {"cell": {"a": 4.83, "b": 4.564, "c": 10.752, "beta": 90.99}, "sites": [["Ca", "2e", 0.1939, 0.25, 0.2459], ["Pt", "2e", 0.2503, 0.25, 0.6212], ["Au", "2e", 0.8157, 0.25, -0.0013], ["Sb", "2e", 0.3189, 0.25, 0.862], ["Sb", "2e", 0.7485, 0.25, 0.5086]], "relaxed_in": "r²SCAN", "starting_structure": "a calculated one from the Open Quantum Materials Database"}, "ground_state": {"method": "r²SCAN", "program": "dft", "energy_above_hull_meV_per_atom": 110, "band_gap_eV": 0.0, "band_gap_with_spin_orbit_eV": 0.0, "magnetic_order": "none"}, "notes_on_the_results": {"notes": ["When HSE06 is made self-consistent with spin–orbit coupling, there is still no gap."]}, "run_times": {"this_property": ["HSE06 single point with band energies (10 atoms, 64 k-points, bands at 4 k-points): 21 s on 16 vCPUs (AMD EPYC).", "r²SCAN+SOC single point with band energies (10 atoms, 120 k-points, with a search for the band edges over many further k-points): 28 s on 16 vCPUs (Intel Xeon).", "HSE06+SOC single point (10 atoms, 64 k-points): 3.1 min on 16 vCPUs (AMD EPYC).", "Together these used 63 vCPU-minutes."]}}